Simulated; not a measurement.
{"formula": "TlVO2(SO4)·3H2O", "space_group": "P2_1", "property": "relaxed structure and formation energy", "method": {"name": "r²SCAN", "program": "our DFT code", "known_error": "On oxides and halides in our tests, it missed measured formation enthalpies by 0.07 eV per atom and volumes by 1% on average. Its competing phases and elements may have used any of our builds. Put on one zero, their energies agreed within 0.13 meV per atom in nine of ten, but about one magnetic run in fifty ended in another state."}, "notes": ["A learned potential took the relaxation's first steps, and DFT finished it. No distortion of lower symmetry was looked for, except any that an order of spins or orbitals brings, so the crystal may be unstable against one.", "The values with spin–orbit coupling rest on a further run, with no atom moved. All the others leave it out. In our tests on six compounds, our DFT code and VASP differed by 0.01 eV per atom on average in the coupling's effect on the formation energy.", "The hull is built from a list of measured and predicted phases of these elements, in the same method. Most of those were relaxed by a learned potential and then loosely by DFT, which in a few left the potential's cell as it was.", "In our tests the cohesive energies of 22 transition metals missed by 0.4 eV per atom on average, and a compound carries its elements' errors in proportion.", "Without spin–orbit coupling, which lowers free atoms of Tl, Pb, Bi and Po, the cohesive energy is too high.", "The formation energy leaves out zero-point energy, which matters with so much hydrogen.", "A label such as H1 counts that element's sites, in the structure's order.", "Our list of phases has no other structure of this formula, so none was compared.", "In our tests on thirteen oxides of pentavalent V, the gap in r²SCAN was from 13% narrower than the measured one to 30% wider, and more often wider."], "structure": {"cell": {"a": 6.212, "b": 9.797, "c": 6.703, "beta": 107.99}, "sites": [["Tl", "2a", 0.1794, -0.0034, 0.1784], ["V", "2a", 0.123, 0.3418, 0.3765], ["H", "2a", 0.0266, 0.1083, 0.6489], ["H", "2a", 0.1906, 0.613, 0.2675], ["H", "2a", 0.2794, 0.5499, 0.6921], ["H", "2a", 0.3252, 0.4161, 0.8177], ["H", "2a", 0.3897, 0.6881, 0.076], ["H", "2a", 0.4694, 0.1968, 0.6903], ["S", "2a", 0.4141, 0.847, 0.7346], ["O", "2a", 0.0449, 0.2895, 0.137], ["O", "2a", 0.0681, 0.5538, 0.2881], ["O", "2a", 0.1821, 0.2006, 0.5164], ["O", "2a", 0.1787, 0.8725, 0.5882], ["O", "2a", 0.2258, 0.4559, 0.6887], ["O", "2a", 0.3777, 0.7097, 0.2134], ["O", "2a", 0.4402, 0.3886, 0.3977], ["O", "2a", 0.4419, 0.7019, 0.7885], ["O", "2a", 0.4609, 0.9341, 0.9186]], "relaxed_in": "r²SCAN", "before_relaxation": {"source": "a calculated one from the Materials Project", "space_group": "P2_1", "cell": {"a": 6.295, "b": 10.06, "c": 6.759, "beta": 107.75}, "sites": [["Tl", "2a", 0.1803, 0, 0.1797], ["V", "2a", 0.1204, 0.345, 0.3792], ["H", "2a", 0.0273, 0.109, 0.6534], ["H", "2a", 0.191, 0.6101, 0.263], ["H", "2a", 0.2788, 0.5528, 0.6913], ["H", "2a", 0.3195, 0.4208, 0.8191], ["H", "2a", 0.391, 0.6897, 0.0739], ["H", "2a", 0.4676, 0.1963, 0.6916], ["S", "2a", 0.4175, 0.8445, 0.7341], ["O", "2a", 0.044, 0.2895, 0.1379], ["O", "2a", 0.066, 0.5533, 0.2836], ["O", "2a", 0.179, 0.2061, 0.5263], ["O", "2a", 0.1847, 0.8755, 0.5913], ["O", "2a", 0.2218, 0.4609, 0.6898], ["O", "2a", 0.378, 0.7036, 0.2134], ["O", "2a", 0.4382, 0.388, 0.3976], ["O", "2a", 0.4392, 0.7008, 0.7778], ["O", "2a", 0.4685, 0.9243, 0.9238]]}}, "values": {"formation_energy_eV_per_atom": -1.431, "energy_above_hull_meV_per_atom": 1, "cohesive_energy_eV_per_atom": 4.17, "band_gap_eV": 2.97, "gap_is_direct": false, "least_direct_gap_eV": 3.04, "density_g_per_cm3": 3.74, "volume_Å3_per_atom": 10.78, "magnetic_order": "none", "formation_energy_with_spin_orbit_eV_per_atom": -1.42, "band_gap_with_spin_orbit_eV": 2.97, "least_direct_gap_with_spin_orbit_eV": 3.03, "dimensions_of_bonding": 3, "is_polar": true, "nearest_neighbours_Å": {"H–O": 0.97, "S–O": 1.45, "V–O": 1.61, "Tl–O": 2.89}, "neighbours": {"Tl": "10 O at 2.89 to 3.26 Å [1 more O at 3.55 Å]", "V": "6 O (2 at 1.61 to 1.65 and 4 at 1.98 to 2.28 Å, the nearest two 104° apart) [VO₆ octahedron, uneven bonds, angles 76 to 104°]", "H1, H3, H4 and H6": "1 O at 0.98 Å, facing 1 O at 1.75 to 1.86 Å (O–H···O 151 to 175°)", "H2": "1 O at 1.00 Å, facing 1 O at 1.63 Å (O–H···O 175°)", "H5": "1 O at 0.97 Å, facing 1 O at 2.05 Å (O–H···O 163°)", "S": "4 O (1 at 1.45, 1 at 1.46 and 2 at 1.51 Å)", "O1": "1 V at 1.61 Å and 2 Tl at 2.95 and 2.98 Å", "O2 and O5": "2 H at 0.98 to 1.00 Å (104 to 109° apart), 1 V at 2.16 to 2.28 Å and 1 Tl at 2.94 to 3.08 Å (V–O–Tl 95 to 109°)", "O3": "1 V at 1.65 Å and 1 Tl at 3.02 Å (V–O–Tl 100°)", "O4 and O7": "1 S at 1.51 Å, 1 V at 1.98 to 1.99 Å (S–O–V 131°) and 1 Tl at 3.01 to 3.26 Å", "O6": "2 H at 0.97 and 0.98 Å (105° apart) and 1 Tl at 3.05 Å", "O8 and O9": "1 S at 1.45 to 1.46 Å and 1 Tl at 2.89 to 3.05 Å (S–O–Tl 130 to 133°)"}, "shortest_distances_of_other_pairs_Å": {"Tl–V": 3.69}, "lowest_mixture_of_other_formulas": [{"formula": "(H5O2)2(SO4)·4H2O", "space_group": "Cc", "share_of_atoms": 0.431, "formation_energy_eV_per_atom": -1.096, "structure_is_from": "the Materials Project"}, {"formula": "TlHSO4", "space_group": "P2_1/c", "share_of_atoms": 0.259, "formation_energy_eV_per_atom": -1.318, "structure_is_by_analogy": true}, {"formula": "TlV3O8", "space_group": "P2_1/m", "share_of_atoms": 0.222, "formation_energy_eV_per_atom": -2.337, "structure_is_from": "the Materials Project"}, {"formula": "(H5O2)2(SO4)", "space_group": "P-42_1c", "share_of_atoms": 0.088, "formation_energy_eV_per_atom": -1.125, "structure_is_from": "the Materials Project"}], "energy_above_that_mixture_meV_per_atom": 1}, "notes_on_the_results": {"notes": ["Through its 10 O, Tl shares edges with 3 V and 1 S, and corners with 2 Tl, 1 V and 2 S. Through its 6 O, V shares edges with 3 Tl, and corners with 1 Tl and 2 S. Through its 4 O, S shares an edge with 1 Tl, and corners with 2 Tl and 2 V.", "The formation energy is relative to hcp Tl, bcc V, H₂ molecules, orthorhombic S₈ and O₂ molecules.", "The relaxed crystal is itself among the listed phases, one from the Materials Project, and the Materials Project or the COD lists a sample in its space group.", "No moments survive from a start with parallel spins.", "The band gap is indirect, from the zone-boundary point k = (0, 0, 0.5) to the zone-boundary point k = (0.5, 0, 0). The least direct gap lies at the zone-boundary point k = (0.5, 0, 0). Here k is in the reciprocal axes of the conventional cell."]}, "run_times": {"relaxation_and_ground_state": ["The learned potential PET-OMat, first guess at the structure, which DFT may not use (36 atoms): 16 s on 4 vCPUs (AMD EPYC).", "Our DFT code, r²SCAN single point (36 atoms, 24 k-points, spin-polarised): 15 s on 16 vCPUs (AMD EPYC).", "Our DFT code, r²SCAN single point (36 atoms, 20 k-points): 20 s on 4 vCPUs (AMD EPYC).", "Our DFT code, r²SCAN relaxation, 2 runs (36 atoms): 27 s (24 k-points, 10 steps) and 28 s (100 k-points, 2 steps) on 16 vCPUs (AMD EPYC).", "Our DFT code, r²SCAN single point with band energies, 3 runs (36 atoms, 24 k-points): from 11 s (bands at 10 k-points) to 28 s (bands at 88 k-points) on 16 vCPUs (AMD EPYC), summing to 59 s.", "Our DFT code, r²SCAN+SOC single point with band energies (36 atoms, 20 k-points, bands at 13 k-points): 35 s on 16 vCPUs (AMD EPYC).", "Together these used 46 vCPU-minutes."]}}